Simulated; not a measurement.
{"formula": "Ba4OSe2S", "space_group": "Imma", "property": "electric field gradients and quadrupole couplings", "method": {"name": "r²SCAN+rVV10", "program": "dft", "known_error": "In our tests on 74 crystals, 83 quadrupole couplings of various elements lay typically 10% from the measured ones, and within 25% four times in five, though small ones can be far off."}, "notes": ["The gradients are for atoms at rest. Vzz is the tensor's principal value of largest size. A coupling is the size of eQVzz/h, for the isotope's tabulated quadrupole moment Q (Stone, IAEA, INDC(NDS)-0833, 2021). A site's number counts its element's sites in the structure's order.", "The remaining notes are on the crystal's structure and ground state.", "The gap in r²SCAN+rVV10 is typically 20 to 30% too narrow, by our tests."], "caution": "Some of these results are doubtful; see the notes after them.", "values": {"sites": {"Ba1": {"Vzz_1e21_V_per_m2": -4.48, "asymmetry": 0.61, "isotope": "137Ba", "quadrupole_coupling_size_MHz": 25.5, "highest_NQR_line_MHz": 13.5}, "Ba2": {"Vzz_1e21_V_per_m2": 1.97, "asymmetry": 0.2, "isotope": "137Ba", "quadrupole_coupling_size_MHz": 11.2, "highest_NQR_line_MHz": 5.65}, "O": {"Vzz_1e21_V_per_m2": -1.26, "asymmetry": 0.79, "Vzz_axis": "along c (towards a neighbouring Ba)", "isotope": "17O", "quadrupole_coupling_size_MHz": 0.777, "highest_NQR_line_MHz": 0.213}, "Se1": {"Vzz_1e21_V_per_m2": -2.23, "asymmetry": 0.49}, "Se2": {"Vzz_1e21_V_per_m2": -2.53, "asymmetry": 0.17}, "S": {"Vzz_1e21_V_per_m2": -0.96, "asymmetry": 0.84, "isotope": "33S", "quadrupole_coupling_size_MHz": 1.6, "highest_NQR_line_MHz": 0.892}}}, "structure": {"cell": {"a": 8.932, "b": 8.907, "c": 12.536}, "sites": [["Ba", "8h", 0, 0.0202, 0.2527], ["Ba", "8i", 0.2446, 0.25, 0.4786], ["O", "4c", 0.25, 0.25, 0.25], ["Se", "4a", 0, 0, 0], ["Se", "4d", 0.25, 0.25, 0.75], ["S", "4b", 0, 0, 0.5]], "relaxed_in": "r²SCAN+rVV10", "starting_structure": "a calculated one from the Alexandria database"}, "ground_state": {"method": "r²SCAN+rVV10", "program": "dft", "energy_above_hull_meV_per_atom": 115, "magnetic_order": "none"}, "notes_on_the_results": {"notes": ["By Löwdin's projections, O's p orbital along the axis of Vzz holds 1.68 electrons, and the two across it 1.66 each on average. These counts move charge from anions to cations, so they compare only between sites with like neighbours, and to about 0.03 electron. In our tests an imbalance of under 0.2 electron followed the gradient poorly.", "Where the asymmetry is near 1, Vzz's sign and axis say little."]}, "run_times": {"this_property": ["r²SCAN+rVV10 single point with electric field gradients (16 atoms, 72 k-points): 45 s on 4 vCPUs (AMD EPYC).", "r²SCAN+rVV10 single point (16 atoms, 72 k-points): 50 s on 4 vCPUs (AMD EPYC).", "Together these used 6.3 vCPU-minutes."]}}